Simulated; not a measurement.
{"step": "O–H → H on another O, sought towards the channel's middle, in a cell of charge +1", "site": "one of the stack's own O atoms", "place": "2.0 Å into the amorphous HfO₂ from interface 2, amorphous InGa₃Zn₂O₈ over amorphous HfO₂", "stack": "amorphous HfO₂ on amorphous InGa₃Zn₂O₈", "series": ["a proton's hop in amorphous HfO₂, towards the channel's middle, in a stack of amorphous HfO₂ on amorphous InGa₃Zn₂O₈, by its depth at interface 2, amorphous InGa₃Zn₂O₈ over amorphous HfO₂"], "model": "The clean cell has 260 atoms and is 11.0 × 11.0 Å in the plane. It repeats 14 Å of amorphous InGa₃Zn₂O₈ and 12 Å of amorphous HfO₂, with no vacuum. The periodic stack has 14 Å of amorphous InGa₃Zn₂O₈ and 12 Å of amorphous HfO₂, with two abrupt interfaces and no hydrogen. Both glasses were melted and quenched together, with walls to keep their cations from mixing, on the learned potential NEP89, and then annealed on the learned potential PET-MAD, while a restraint kept the layers from polarising along the normal. This one was chosen from 8 that r²SCAN relaxed, by their energies, gaps, built-in fields and odd coordinations. It was quenched as InGaZnO₄, and Ga then replaced half of the In, evenly in depth and on the sites with fewer neighbours. r²SCAN aged it by keeping whichever of 601 local disturbances lowered it, and relaxed its atoms and its period at a fixed area. The glass rearranged on that replacement, with atoms moving by up to 2.3 Å, so a site may have other neighbours than in the InGaZnO₄ stack. It is one model of many possible local structures.", "method": "Plane-wave PAW DFT in our DFT code, with waves that fade out about a cutoff of 510 eV and end at 561, the one k-point (¼, ¼, ¼) and 0.01 eV of Gaussian smearing. A model of springs sketched routes for this step, with its possible partners and the sides from which they meet. PET-MAD and another learned potential followed those, and proposed 2 routes. The meta-GGA r²SCAN took a single point at each one's top, and relaxed the ends of each, with all atoms free in a fixed lattice. It ran a climbing-image nudged elastic band of five inner images on 1 of them. The screened hybrid HSE06 then relaxed that route's ends and band again. The values in the double range-separated hybrid HISS are single points on HSE06's structures. A charge's periodic images are removed by this study's own solution of Komsa and Pasquarello's model for layered dielectrics. A band edge is the bulk's in the same functional, lined up by the potential in its layer. Every functional's start, top and end were solved with a search for lower electronic states. This is one step at one site of one model, and another mechanism can be lower. The energies have no vibrations, tunnelling or temperature.", "known_errors": "Against 10 measured activation energies of H₂'s reaction with dangling bonds and of the H's loss, with zero-point terms, HSE06 was 0.35 eV off on average (16% of their size). That missed our marks, but beat predicting no change between like cases. The others' mean misses were: HISS 0.36 eV (17%), r²SCAN 0.39 eV (18%). At the Si and Ge of a channel, its barriers counted from H₂ in the gas were on average 0.33 eV too low (21%), and its energies to free an H atom 0.48 eV too high (18%). Some of the measured barriers count from H₂ dissolved in the oxide, which could move that first error by 0.1 eV (6%) either way. Those are all in Si, SiGe, SiC or SiO₂, and no other material's, passivant's or step's energy was checked. In 162 cases drawn at random, a wider search from another seed found a top over 0.1 eV lower in r²SCAN for 11, by up to 1.05 eV (65% of its barrier). In 124 cases, VASP's r²SCAN barrier on the same structures differed by 0.01 eV on average (0.9%).", "notes": ["The two paths differ in whether Ga10–O233 and In32–O192 change, so some of the functionals' spread may come from that."], "conventions": "The reaction energy is the end's less the start's. Each is this route's own local minimum, with the reactants or the products side by side, and their lowest form can lie well under it. Atoms keep their numbers in the clean stack, but for added ones and the site's own H, which follow those, and z runs across the layers. Each near atom is given in one periodic image, so a bond may cross the cell's edge. An IAO charge is an atom's charge in our DFT code's intrinsic atomic orbitals. This thin cell's gap is wider than the bulk's, so it can hold a carrier on atoms that it would leave in a thick layer.", "bonds_in_HSE06": {"broken": ["Ga10–O233", "In32–O233", "O111–H261"], "formed": ["In32–O192", "Hf151–O207", "O233–H261"]}, "barrier_eV": {"HSE06": 1.02, "HISS": 1.06, "r²SCAN": 0.99}, "reverse_barrier_eV": {"HSE06": 0.53, "HISS": 0.6, "r²SCAN": 0.53}, "reaction_energy_eV": {"HSE06": 0.49, "HISS": 0.46, "r²SCAN": 0.47}, "agreement_of_the_functionals": {"spread_of_the_barrier": "0.07 eV, or 7% of HSE06's barrier", "all_give_the_reaction_energy_one_sign": true}, "paths": {"HSE06": {"distance_along_it_angstrom": [0.0, 0.74, 1.45, 2.21, 2.74, 3.36, 3.88], "uncorrected_energy_eV": [0.0, 0.08, 0.45, 1.02, 0.84, 0.61, 0.49], "lengths_angstrom": {"Ga10–O233": [2.0, 1.94, 1.98, 2.31, 2.42, 2.39, 2.33], "In32–O192": [2.6, 2.41, 2.35, 2.32, 2.3, 2.29, 2.27], "In32–O233": [2.34, 2.82, 3.06, 3.32, 3.39, 3.43, 3.49], "O111–H261": [1.05, 1.02, 0.97, 1.23, 1.74, 2.3, 2.7], "Hf151–O207": [2.93, 2.79, 2.69, 2.67, 2.65, 2.62, 2.55], "O233–H261": [2.78, 2.59, 2.01, 1.18, 0.98, 0.97, 0.97]}}, "r²SCAN": {"distance_along_it_angstrom": [0.0, 0.76, 1.48, 2.16, 2.68, 3.23, 3.79], "uncorrected_energy_eV": [0.0, 0.1, 0.48, 0.99, 0.84, 0.62, 0.46], "lengths_angstrom": {"In32–O233": [2.39, 2.88, 3.08, 3.3, 3.36, 3.39, 3.45], "O111–H261": [1.06, 1.01, 0.97, 1.26, 1.76, 2.25, 2.72], "Hf151–O207": [2.89, 2.75, 2.66, 2.64, 2.62, 2.6, 2.54], "O233–H261": [2.77, 2.52, 1.91, 1.18, 0.98, 0.97, 0.98]}}}, "hydrogen's_vibrations_in_r²SCAN": {"moving_atoms_with_all_others_held": ["H261"], "harmonic_modes_per_cm": {"start": [1151, 1214, 1877], "top": ["645i", 1269, 1724], "end": [685, 1094, 3392]}, "zero_point_energy_to_add_eV": {"barrier": {"H": -0.077, "D": -0.055}, "reverse_barrier": {"H": -0.135, "D": -0.096}, "reaction_energy": {"H": 0.058, "D": 0.041}}}, "rates": {"about": "Estimates as (kT/h) exp(−barrier/kT), with any zero-point term above, and with no entropy or tunnelling. They are for atoms that already lie as at that end, so the supply of a reactant isn't in them. A barrier under 0.15 eV has none, nor has a path with no top between its ends, or an end that is held or that lies over a dip. The isotope ratio is from the harmonic partition functions of the modes above. An error of 0.1 eV is a factor of 18 at 125 °C, and of 6 at 400 °C.", "forward at 125 °C": {"log10_per_second": {"HSE06": 1.0, "HISS": 0.5, "r²SCAN": 1.4}, "spread_in_decades": 0.9, "rate_over_that_with_D_for_every_moving_H": 2.0}, "forward at 400 °C": {"log10_per_second": {"HSE06": 6.1, "HISS": 5.8, "r²SCAN": 6.3}, "spread_in_decades": 0.5, "rate_over_that_with_D_for_every_moving_H": 1.6}, "reverse at 125 °C": {"log10_per_second": {"HSE06": 7.9, "HISS": 7.0, "r²SCAN": 7.9}, "spread_in_decades": 0.9, "rate_over_that_with_D_for_every_moving_H": 3.5}, "reverse at 400 °C": {"log10_per_second": {"HSE06": 10.2, "HISS": 9.7, "r²SCAN": 10.2}, "spread_in_decades": 0.5, "rate_over_that_with_D_for_every_moving_H": 2.3}}, "electrons_in_HSE06": {"gap of amorphous InGa₃Zn₂O₈, eV": 2.86, "start": {"iao_charges": {"H261": 0.36, "O111": -0.78, "O233": -0.76}}, "top": {"iao_charges": {"H261": 0.35, "O111": -0.77, "O233": -0.8}}, "end": {"iao_charges": {"H261": 0.38, "O111": -0.75, "O233": -0.72}}}, "ends_in_HSE06": {"start": [{"atom": "H261", "bonds_angstrom": {"O111": 1.053}}, {"atom": "O111", "bonds_angstrom": {"H261": 1.053, "Hf152": 2.144, "Hf151": 2.251, "Hf157": 2.294}, "bond_angles_degrees": [85.7, 100.1, 103.9, 104.3, 123.1, 142.4]}, {"atom": "O233", "bonds_angstrom": {"Ga31": 1.881, "Ga10": 1.995, "Hf152": 2.083, "In32": 2.341}, "bond_angles_degrees": [101.2, 102.6, 103.8, 104.0, 114.9, 127.6]}], "end": [{"atom": "H261", "bonds_angstrom": {"O233": 0.973}}, {"atom": "O111", "bonds_angstrom": {"Hf152": 2.004, "Hf151": 2.055, "Hf157": 2.144}, "bond_angles_degrees": [108.2, 111.7, 139.6]}, {"atom": "O233", "bonds_angstrom": {"H261": 0.973, "Ga31": 1.891, "Hf152": 2.187}, "bond_angles_degrees": [102.0, 106.5, 128.0]}]}, "near_atoms_in_HSE06_angstrom": {"start": {"H261": [0.4, 0.89, -0.77], "O233": [-0.63, 0.15, 1.7], "O111": [-0.37, 0.25, -1.12], "Hf152": [-1.74, -0.75, 0.19], "Ga31": [0.9, 1.24, 1.51], "O207": [1.06, 1.98, -0.14], "O224": [-0.64, -2.25, -0.74], "Hf157": [0.75, -1.45, -2.17], "O192": [-2.44, 1.24, 0.14], "Hf151": [-1.52, 2.15, -1.51], "O86": [2.18, -1.79, -0.79], "O62": [2.5, 0.29, 1.74], "O107": [-1.62, -2.19, 1.68], "O205": [1.37, 0.24, -3.05], "Ga7": [-0.05, -3.22, 0.94], "Ga10": [-0.46, -1.31, 3.05], "O75": [0.15, 2.32, 2.81], "O244": [3.35, 0.77, -1.15], "O133": [0.88, -2.55, 2.43], "O200": [-1.8, 1.27, -3.19], "O203": [0.77, -0.21, 3.87], "In32": [-2.14, 1.65, 2.68], "O71": [-0.53, -1.35, -3.91], "O231": [-2.96, -0.37, 3.21]}, "top, those over 0.1 Å from the start": {"H261": [0.0, 0.0, 0.0], "O233": [-0.01, -0.19, 1.17], "O111": [-0.53, 0.1, -1.11], "Hf152": [-1.87, -0.82, 0.29], "Ga31": [1.0, 1.33, 1.42], "O207": [1.04, 2.26, -0.15], "O224": [-0.68, -2.32, -0.68], "O192": [-2.33, 1.24, 0.4], "Hf151": [-1.3, 2.04, -1.41], "O62": [2.61, 0.37, 1.73], "Ga10": [-0.45, -1.44, 3.06], "O75": [0.0, 2.21, 2.72], "O133": [0.88, -2.66, 2.46], "O200": [-1.66, 1.28, -3.18], "O203": [0.68, -0.23, 3.77], "In32": [-2.23, 1.78, 2.65], "O231": [-2.83, -0.29, 3.08]}, "end, those over 0.1 Å from the start": {"H261": [0.8, -0.87, 0.73], "O233": [0.12, -0.34, 1.18], "O111": [-0.75, 0.02, -1.3], "Ga31": [0.98, 1.34, 1.34], "O207": [0.99, 2.2, -0.25], "O224": [-0.64, -2.36, -0.65], "Hf157": [0.66, -1.37, -2.13], "O192": [-2.24, 1.24, 0.46], "Hf151": [-1.26, 2.01, -1.44], "O86": [2.09, -1.72, -0.68], "O62": [2.59, 0.37, 1.71], "O107": [-1.62, -2.21, 1.78], "O205": [1.32, 0.32, -3.0], "Ga10": [-0.44, -1.51, 3.12], "O75": [-0.01, 2.13, 2.68], "O133": [0.9, -2.69, 2.47], "O200": [-1.67, 1.41, -3.27], "O203": [0.68, -0.28, 3.81], "In32": [-2.24, 1.75, 2.67], "O231": [-2.85, -0.31, 3.13]}}, "run_times": ["r²SCAN relaxation in our DFT code (260 atoms): 227 s on 16 vCPUs (AMD EPYC).", "r²SCAN single point with a search for lower states in our DFT code, 4 runs (260 to 261 atoms): 201 to 272 s each on 32 vCPUs (AMD EPYC).", "sketches of the reaction's routes from a model of springs: 8 s on 2 vCPUs (AMD EPYC).", "searches for saddles and their ends with a learned potential, and not DFT (261 atoms): 11 s on one shared H100.", "r²SCAN single point in our DFT code, 2 runs (261 atoms): 100 s each on 16 vCPUs (AMD EPYC).", "r²SCAN relaxation of a reaction's end in our DFT code, 4 runs (261 atoms): 177 to 311 s each on 16 vCPUs (AMD EPYC).", "search of the reaction's routes with the learned potential PET-MAD (261 atoms): 353 s on 16 vCPUs (Intel Xeon).", "r²SCAN elastic band in our DFT code (261 atoms): 860 s on 32 vCPUs (AMD EPYC).", "HSE06 relaxation in our DFT code (260 atoms): 405 s on 32 vCPUs (AMD EPYC).", "HSE06 single point with a search for lower states in our DFT code (260 atoms): 1,134 s on 32 vCPUs (AMD EPYC).", "HSE06 relaxation of a reaction's end in our DFT code, 2 runs (261 atoms): 23 to 24 s each on one H200.", "HSE06 elastic band in our DFT code (261 atoms): 118 s on one H200.", "HSE06 single point with a search for lower states in our DFT code, 3 runs (261 atoms): 63 to 68 s each on one H200.", "HISS single point with a search for lower states in our DFT code, 3 runs (261 atoms): 77 to 91 s each on one H200.", "HISS single point with a search for lower states in our DFT code (260 atoms): 1,857 s on 32 vCPUs (Intel Xeon).", "r²SCAN displacements of hydrogen in our DFT code, 3 runs (261 atoms): 275 to 330 s each on 16 vCPUs (AMD EPYC)."]}